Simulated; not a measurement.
{"formula": "CsRbGa2H8", "space_group": "R-3m", "property": "orbital make-up of the electronic states", "method": {"name": "r²SCAN, with Löwdin's projections of the states", "program": "our DFT code", "known_error": "In our tests on 61 crystals, our DFT code and VASP agreed within 0.05 eV on a centre and 1 point on a share nine times in ten, but another choice of orbitals often changes a share by 10 to 60% of itself, and typically moves a centre by 0.1 eV, or by 0.3 for an early metal's d and 0.7 for a metal's p."}, "notes": ["Our DFT code projects the states on free atoms' orbitals, made orthogonal by Löwdin's method, and our own script averages over energy, so counts and shares are approximate.", "A shell's centre is the mean energy of the middle 80% of its filled states, over all its element's atoms, and its marks are the means around their 10% and 90% points. Its count includes its share of the bonds, so a formally empty shell has one too.", "The shares of the highest filled and the lowest empty state are means over any states that are degenerate with them. Those within 0.3 eV can differ, since a flatter band nearby can outweigh that state.", "The rest of the states lies in shells that aren't named, such as most elements' outer s, or in no orbital, as between the atoms. Most metals' empty p shells aren't projected on, so their neighbours' counts and shares take in part of that weight.", "The empty d shell of Cs isn't projected on, so the other atoms' shares take in part of that weight.", "These states are calculated without spin–orbit coupling, which would split Cs 5p and Rb 4p.", "The remaining notes are on the crystal's structure and ground state.", "The gap in r²SCAN is typically 20 to 30% too narrow, by our tests."], "structure": {"cell": {"a": 5.531, "c": 25.544}, "sites": [["Cs", "3a", 0, 0, 0], ["Rb", "3b", 0, 0, 0.5], ["Ga", "6c", 0, 0, 0.2478], ["H", "6c", 0, 0, 0.3102], ["H", "18h", 0.1562, 0.8438, 0.7725]], "relaxed_in": "r²SCAN", "starting_structure": "a calculated one from the Alexandria database"}, "values": {"filled_shells": {"Cs 5p": {"electrons_per_atom": 6.0, "centre_eV": -6.33, "lower_mark_eV": -6.5, "upper_mark_eV": -5.5}, "Rb 4p": {"electrons_per_atom": 6.0, "centre_eV": -9.08, "lower_mark_eV": -9.1, "upper_mark_eV": -9.0}, "Ga 4s": {"electrons_per_atom": 0.9, "centre_eV": -5.05, "lower_mark_eV": -6.0, "upper_mark_eV": -4.8}, "Ga 4p": {"electrons_per_atom": 2.2, "centre_eV": -0.55, "lower_mark_eV": -1.6, "upper_mark_eV": -0.2}, "H 1s": {"electrons_per_atom": 1.2, "centre_eV": -1.3, "lower_mark_eV": -5.4, "upper_mark_eV": -0.2}}, "shares_within_0.3_eV_of_the_valence_band_top_percent": {"H 1s": 62, "Ga 4p": 35, "the rest": 3}, "shares_within_0.3_eV_of_the_conduction_band_bottom_percent": {"Ga 4p": 39, "H 1s": 21, "Ga 4s": 1, "the rest": 39}, "shares_of_the_highest_filled_state_percent": {"H 1s": 63, "Ga 4p": 34, "the rest": 2}, "shares_of_the_lowest_empty_state_percent": {"Ga 4p": 41, "H 1s": 21, "the rest": 39}}, "ground_state": {"method": "r²SCAN", "program": "our DFT code", "energy_above_hull_meV_per_atom": 10, "magnetic_order": "none"}, "notes_on_the_results": {"notes": ["Energies are from the valence-band top, and states are counted down to −12 eV, or −17 for Cs 5p, Rb 4p, Ga 4s and Ga 4p. A shell may have gaps between its marks, so its centre is a mean and needn't be a level. Weight in a distant band can pull a mark far out, and the centre too.", "The highest energy at which Cs 5p holds most of the states is −6.23 eV, and the next band begins 0.70 eV above that. The highest energy at which Rb 4p holds most of the states is −9.03 eV, and the next band begins 2.40 eV above that."]}, "run_times": {"this_property": ["Our DFT code, r²SCAN single point with density of states (12 atoms, 6×6×6 k-mesh, 12×12×12 k-mesh for the density of states): 8 s on 16 vCPUs (AMD EPYC)."]}}